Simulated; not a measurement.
{"formula": "LaAgIn5", "space_group": "P4/mmm", "property": "surface energy and work function", "of": {"face": "(0 0 1)", "terminations": ["LaIn, with 2 In at 2.28 Å beneath it as cut", "2 In, with Ag at 1.55 Å beneath it as cut"]}, "method": {"name": "r²SCAN on a slab", "program": "dft", "known_error": "In our r²SCAN tests, work functions were 0.2 eV too low on average and up to 0.7 (37 faces of 16 crystals), and five elements' mean surface energies within 21% of measurement; compounds' are untested."}, "notes": ["The surface stress is rough: in our test on one face of a metal, it went from 0.8 to 1.9 N/m with the mesh and the thickness.", "The cut breaks 16.9 In–In (3.33 Å) and 16.9 La–In (3.33 Å) bonds per nm², for the two new faces together.", "The slab's two sides differ, so its energy and stress are their means, and any pair of numbers is in the order of the terminations.", "The slab is bare and stoichiometric. A learned potential (PET-OMat) chose its cut and starting positions, from which r²SCAN relaxed it, with its middle held. A reconstruction may have been missed, and no other thickness was tried."], "structure": {"cell": {"a": 4.863, "c": 7.653}, "sites": [["La", "1a", 0, 0, 0], ["Ag", "1b", 0, 0, 0.5], ["In", "1c", 0.5, 0.5, 0], ["In", "4i", 0, 0.5, 0.2979]], "relaxed_in": "r²SCAN", "starting_structure": "a calculated one from the Alexandria database", "slab": {"atoms": 14, "thickness_A": 15.3, "surface_cell": {"a": 4.86, "b": 4.86, "gamma": 90.0}}}, "values": {"mean_surface_energy_J_per_m2": 0.76, "work_function_eV": [2.72, 4.24], "mean_tensile_surface_stress_averaged_over_directions_N_per_m": 1.3, "outer_atoms_move_out_from_slab_middle_A": [{"La": -0.1, "In": -0.26}, {"In": 0.17}]}, "ground_state": {"method": "r²SCAN", "program": "dft", "energy_above_hull_meV_per_atom": 11, "magnetic_order": "none"}, "notes_on_the_results": {"notes": ["Another cut of this face gives 0.74 J/m²."]}, "run_times": {"this_property": ["The learned potential PET-OMat, first guess at the structure, which DFT may not use (7 atoms): 8 s on 4 vCPUs (AMD EPYC).", "The learned potential PET-OMat, screening and relaxations of candidate slabs, 3 runs (at most 112 atoms): from 31 s (1 face) to 3.1 min (13 faces) on 16 vCPUs (Intel Xeon), summing to 4.3 min.", "r²SCAN relaxation in a fixed cell, 5 runs (cell with vacuum): from 34 s (28 atoms, 36 k-points, 5 steps) to 87 s (42 atoms, 24 k-points, 5 steps) on 16 vCPUs, summing to 4.4 min.", "r²SCAN single point, 6 runs: from 10 s (14 atoms, 576 k-points) to 1.9 min (42 atoms, 48 k-points, cell with vacuum) on 16 vCPUs (AMD EPYC), summing to 4.5 min.", "r²SCAN single point, 4 runs: from 22 s (7 atoms, 1,296 k-points) to 74 s (7 atoms, 1,248 k-points) on 4 vCPUs (AMD EPYC), summing to 3.0 min.", "Together these used 3.7 vCPU-hours.", "These runs were for 5 cuts of its faces together."]}}